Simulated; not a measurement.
{"formula": "MnCoAs", "space_group": "Pnma", "property": "magnetocrystalline anisotropy and orbital moments", "method": {"name": "r²SCAN with spin–orbit coupling, in the projected form, by second variation, summed by tetrahedra, without the spins' canting", "program": "dft", "known_error": "On 20 ferromagnetic metals in our tests, given their measured structures and orders, it had the measured easy direction for 16 and the anisotropy constant within a factor of two for 10, but another order can reverse its sign. r²SCAN has no unique form for spins that can tilt. On 60 random magnets with small cells, in the DFT code but with smearing, older PAW data and coarser k-meshes, the spin–orbit part in its multicollinear form, which we trust less, differed from the projected form's by a median of 21%, and had the other sign for 6."}, "notes": ["The anisotropy field is 2K/M, the magnetic hardness is √(K/μ₀M²), and the bound on the energy product is for a coercivity as large as that field.", "The anisotropy is for 0 K, and includes the dipolar energy. We haven't tested the orbital moments against measurements.", "The remaining notes are on the crystal's structure and ground state.", "A real form can lie above another if it is made at high pressure or temperature. DFT can also misrank two forms, as r²SCAN puts rutile above anatase, and hcp Co above bcc.", "r²SCAN puts the magnetic metals Cr, Fe and Co too low in energy beside many of their compounds, so one that has been made can seem unstable, most of all where that element is among its competing phases.", "r²SCAN can give a metal moments that are too large, or that the real one lacks, and can choose the wrong order.", "r²SCAN's large moments on Mn made several metals' volumes over 5% too large in our tests."], "caution": "Some of these results are doubtful; see the notes after them.", "values": {"anisotropy_constant_MJ_per_m3": 0.093, "anisotropy_energy_meV_per_magnetic_atom": 0.012, "easy_axis": "b", "hard_axis": "c", "direction_is_clear_of_the_k_point_error": true, "anisotropy_field_T": 0.26, "magnetic_hardness_parameter": 0.38, "bound_on_the_energy_product_kJ_per_m3": 132, "spin_magnetisation_T": 0.9, "orbital_moments_μB": {"spins along b": {"Mn": 0.015, "Co": 0.035, "As": 0.003}, "spins along a": {"Mn": 0.018, "Co": 0.037, "As": 0.002}}}, "structure": {"cell": {"a": 6.278, "b": 3.668, "c": 6.921}, "sites": [["Mn", "4c", 0.0274, 0.25, 0.1745], ["Co", "4c", 0.1374, 0.25, 0.5628], ["As", "4c", 0.264, 0.25, 0.8757]], "relaxed_in": "r²SCAN", "starting_structure": "a calculated one from the Materials Project"}, "ground_state": {"method": "r²SCAN", "program": "dft", "energy_above_hull_meV_per_atom": 37, "magnetic_order": "ferrimagnetic"}, "notes_on_the_results": {"notes": ["In the calculated order, spins are parallel out to 2.66 Å, and opposed in all of the Co–Mn pairs at 2.78 Å and in all at 2.90 Å. The real crystal's pattern can be another.", "Spin–orbit coupling is added to the collinear state by second variation. In r²SCAN the spin moments within atomic spheres are Mn 3.70, Co −0.66, As −0.05 μB. The magnetic atoms are taken to be those of Mn and Co.", "The easiest direction is b. Spins along a cost 0.0116 meV per magnetic atom more, and along c, the hardest, 0.1398. The barrier between the first two is K = 0.093 MJ/m³, to within about 0.005 from the k-points and how they are summed.", "In meV per magnetic atom, the energy along a less that along b is made of +0.0047 from spin–orbit coupling in second variation with smearing, +0.0013 from removing the smearing and +0.0057 from the dipolar fields between the atoms (without a sample's shape). Half the change in each element's spin–orbit energy is Mn −0.0213, Co +0.0230, As +0.0028. That splits what two elements cause together equally between them, and would add up to the first part if second order were exact.", "Orbital moments are means over a site's atoms, projected on orthogonalised (Löwdin) atomic orbitals, in second variation, and positive where parallel to the atom's spin.", "The elements' parts nearly cancel, so second variation may be far off a self-consistent result.", "The dipolar part is summed over the spin density of the run without spin–orbit coupling. It leaves out each atom's field on itself, taking an atom to be all the points that lie nearest to it. With touching spheres as the atoms, it would be +0.0053 meV per magnetic atom, in place of +0.0057.", "In its projected form, r²SCAN sees the spin density only along the direction that is being tested, so a tilt of the spins away from that direction has no exchange field. Symmetry lets the spins cant when they lie along some of these directions. The projected form leaves out the energy of that canting, which can exceed the whole anisotropy, and reverse its sign.", "The finest k-mesh has 2,000 points. The directions' energies are summed on it by tetrahedra, which have no smearing but converge more slowly with the k-mesh. The density, the spin and orbital moments and the elements' shares have a Gaussian smearing of 0.1 eV. The PAW data and the cutoff, of 561 eV, are the defaults of the DFT code.", "The remaining notes are on the crystal's structure and ground state.", "The crystal lies 37 meV per atom above another structure of this formula, one built by analogy in space group P4/nmm."]}, "run_times": {"this_property": ["r²SCAN single point (12 atoms, 250 k-points, spin-polarised): 44 s on 8 vCPUs (Intel Xeon).", "NumPy and SciPy, dipolar sum over the spin density: 8 s on 8 vCPUs (Intel Xeon).", "r²SCAN single point with force-theorem magnetic anisotropy, continued from the converged state (12 atoms, 250 k-points, 2,000-point k-mesh for the non-self-consistent bands, spin-polarised): 6.0 min on 8 vCPUs (Intel Xeon).", "Together these used 55 vCPU-minutes."]}}